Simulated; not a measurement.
{"formula": "C8H20Cu4N2O18P4", "space_group": "P-1", "property": "refractive index and optical absorption", "method": {"name": "r²SCAN+rVV10 by independent particles, moved to HSE06's gap, without excitons, local fields, phonons or spin–orbit coupling", "program": "dft", "known_error": "We have no test on magnets, and in our tests on 54 other crystals with direct gaps over 1.2 eV, it missed the refractive index measured below the gap by 3% on average."}, "notes": ["The onsets share the error of HSE06's gap. In our tests on nine magnetic oxides of copper, HSE06's gap was always wider than the measured one, by 1.4 eV on average.", "The remaining notes are on the crystal's structure and ground state.", "r²SCAN binds monovalent Cu in oxides too weakly against divalent Cu and the metal, by about 0.1 eV for each Cu atom in our test against measurement. So it makes Cu₂O unstable against CuO and Cu, though the real one is stable.", "Without a U, the gap in r²SCAN+rVV10 of a compound with moments on an open d shell can be several times too narrow.", "r²SCAN+rVV10 can choose the wrong magnetic order, or give one to a crystal that really has none."], "caution": "Some of these results are doubtful; see the notes after them.", "structure": {"cell": {"a": 6.251, "b": 7.887, "c": 10.754, "alpha": 87.47, "beta": 88.65, "gamma": 83.53}, "sites": [["N", "2i", 0.009, 0.1427, 0.4234], ["H", "2i", 0.0219, 0.6738, 0.928], ["H", "2i", 0.1671, 0.9733, 0.7025], ["H", "2i", 0.1832, 0.2358, 0.561], ["H", "2i", 0.2125, 0.2649, 0.1149], ["H", "2i", 0.2622, 0.6858, 0.4254], ["H", "2i", 0.2758, 0.3389, 0.7996], ["H", "2i", 0.3748, 0.8646, 0.9021], ["H", "2i", 0.3757, 0.8651, 0.3555], ["H", "2i", 0.3703, 0.0687, 0.8927], ["H", "2i", 0.4607, 0.3115, 0.5728], ["Cu", "1a", 0, 0, 0], ["Cu", "1e", 0.5, 0.5, 0], ["Cu", "2i", 0.0092, 0.3581, 0.3195], ["C", "2i", 0.0952, 0.9851, 0.6115], ["C", "2i", 0.1037, 0.1291, 0.5339], ["C", "2i", 0.3978, 0.7263, 0.371], ["C", "2i", 0.4165, 0.64, 0.2474], ["P", "2i", 0.1613, 0.6751, 0.1632], ["P", "2i", 0.4866, 0.4078, 0.2728], ["O", "2i", 0.0069, 0.4095, 0.7559], ["O", "2i", 0.0633, 0.2405, 0.1253], ["O", "2i", 0.0923, 0.8649, 0.1462], ["O", "2i", 0.2068, 0.5873, 0.0388], ["O", "2i", 0.2986, 0.6185, 0.664], ["O", "2i", 0.3022, 0.9734, 0.9307], ["O", "2i", 0.3111, 0.3421, 0.3561], ["O", "2i", 0.4188, 0.2963, 0.8336], ["O", "2i", 0.4924, 0.3322, 0.1418]], "relaxed_in": "r²SCAN+rVV10", "starting_structure": "a measured one from the Crystallography Open Database"}, "values": {"refractive_index_at_long_wavelengths": 1.66, "electronic_permittivity": 2.76, "refractive_index_at_589_nm": 1.68, "refractive_index_at_589_nm_by_polarisation": {"at 43° from c": 1.62, "at 17° from a": 1.7, "at 43° from b": 1.73}, "birefringence_at_long_wavelengths": 0.1, "birefringence_at_589_nm": 0.11, "abbe_number": 39, "onset_of_direct_absorption_at_1_per_μm_eV": 4.36, "onset_above_band_gap_eV": 0.33, "onset_of_direct_absorption_at_10_per_μm_eV": 4.47, "direct_absorption_at_589_nm_per_μm": 0, "efficiency_of_an_ideal_solar_cell_0.5_μm_thick_by_direct_absorption_percent": 0.0}, "ground_state": {"method": "r²SCAN+rVV10", "program": "dft", "energy_above_hull_meV_per_atom": 198, "magnetic_order": "antiferromagnetic"}, "notes_on_the_results": {"notes": ["Every transition is moved up by 2.51 eV, which makes the least direct gap 4.03 eV, as in HSE06. That is also its band gap.", "The transition across r²SCAN+rVV10's least direct gap is forbidden or nearly so: its Kane energy 2|p|²/m is under 0.01 eV. The first transition at that point whose mean Kane energy is 1 eV or more lies 2.91 eV higher.", "Direct absorption that is under 1 per μm, but can still matter in a thick piece, begins at the least direct gap of 4.03 eV.", "Some polarisation reaches 1 per μm at 4.35 eV, and at 4.49 eV all of them do, a spread of 0.14 eV. The first polarisation lies at 37° from a and the last at 27° from c, 86° apart.", "Up to 11 eV, the mean ε₂, smoothed by 0.1 eV, has 5 peaks, of which the lowest in energy and the most prominent are 0.91 at 4.5 eV, 1.6 at 6.9 eV, 1.3 at 8.1 eV and 1.8 at 10.5 eV.", "The shift exceeds the gap that it corrects, so the strength of the absorption near the edge is uncertain. Where that absorption is strong, the index is uncertain too, even at long wavelengths. In a magnet one shift for all transitions is crude, and those within an ion's own shell, which colour many such crystals, are missing. Local fields, which are strong in a molecule or a molecular ion, would lower the index most along its bonds, and can halve the birefringence, though they hardly changed a carbonate's."]}, "run_times": {"this_property": ["HSE06 single point with band energies (112 atoms, 6 k-points, bands at 1 k-point, spin-polarised): 72 s on 32 vCPUs (AMD EPYC).", "r²SCAN+rVV10 single point with independent-particle optics (112 atoms, 45 k-points, 526 bands, k·p interpolation between the k-points, spin-polarised): 5.5 min on 16 vCPUs (AMD EPYC).", "r²SCAN+rVV10 single point with independent-particle optics (112 atoms, 45 k-points, 1 k-point for the optics, 142 empty bands, spin-polarised): 6.1 min on 16 vCPUs (AMD EPYC).", "Together these used 3.7 vCPU-hours."]}}